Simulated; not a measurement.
{"material": "Fm-3m LaTe(100) on Fm-3m Co₂MnAl(100)", "family": "joints between two conductors", "design": {"substrate": "Co2MnAl", "film": "LaTe", "fit": 1}, "method": "One abrupt interface between two stoichiometric slabs in vacuum, at 0 K, with the film strained to the substrate. Indices are on the axes of each space group's standard setting. Each crystal was relaxed beforehand in r²SCAN+rVV10 in VASP. The learned potential PET-MAD ranked its faces and endings, and with D3 chose the arrangement, and but for magnetic metals and some other magnets set the film's thinning and inner displacements and each slab's far face, which DFT holds as they are. r²SCAN+rVV10 in our DFT code (PAW, 480 eV, dipole correction) relaxed up to 6 Å on each side of the interface, and the same atoms of each slab alone, for up to three pairs of endings. The values are those of the pair with the highest work of separation less the cost of its two cuts, which is the potential's less what the bare slabs gain in DFT.", "check_against_measurements": {"summary": "The works were compared with published values for 30 pairs. The 6 pairs of solid elements, whose values rest on estimated surface energies, were 0.27 J/m² off (root mean square), but the 24 of a metal on a carbide, nitride or boride, mostly measured as liquid drops and then raised by 28% (the median by which the solid metals' calculated surface energies exceed their liquids' measured surface tensions), were 1.3 J/m² too high on average, and their differences hardly beat predicting none (1.15 against 1.26 J/m²). The work functions of 41 faces, nearly all of elements, were 0.31 eV off, and 0.11 eV too low on average. Works between other compounds, and the distance, are unchecked. About a fifth of the library was added after this comparison: most of its magnets, ordered alloys and semimetals, every crystal of over 24 atoms, and those with Pr, Nd or a noble gas.", "properties": {"work of separation": {"bar": "missed, with an error in a change of 1.18 J/m², against a bar of 0.45 and 1.44 for predicting no change", "least_change_taken_as_resolved": "1.45 J/m²"}, "contact potential": {"bar": "missed, with an error in a change of 0.41 eV, against a bar of 0.30 and 0.82 for predicting no change", "least_change_taken_as_resolved": "0.45 eV"}}}, "warnings": ["r²SCAN often makes a magnetic metal's moments too large, as it may Co₂MnAl's.", "Nothing tests how far the two crystals would react in time, or whether this interface could be grown. Other faces, endings or oxygen contents can give very different values."], "substrate": {"formula": "Co2MnAl", "space_group": "Fm-3m", "lattice_lengths_A": [5.646, 5.646, 5.646], "face": "(100)", "cells_in_the_ending": 1, "outer_planes_before_relaxing": "Co₂, MnAl at 1.4 Å, Co₂ at 2.8 Å", "on_the_relaxed_bare_face": "each element's outermost atom lies at a depth of 0.0 Å for Co, 1.6 Å for Al and 1.6 Å for Mn", "bare_work_function_eV": 4.37}, "film": {"formula": "LaTe", "space_group": "Fm-3m", "lattice_lengths_A": [6.466, 6.466, 6.466], "face": "(100)", "cells_in_the_ending": 1, "outer_planes_before_relaxing": "LaTe, LaTe at 3.2 Å", "on_the_relaxed_bare_face": "each element's outermost atom lies at a depth of 0.0 Å for Te and 0.5 Å for La", "note": "The lattice lengths are the unstrained crystal's, and the bare levels the strained film's.", "bare_work_function_eV": 3.02}, "fit": "4 cells of LaTe(100) on 5 of Co₂MnAl(100), with [01-1] along [01-3], in 79.7 Å² and 132 atoms; the film is strained by −2.4% and −2.4% in the plane and +0.7% along its normal", "values": {"work_of_separation_J_per_m2": 2.07, "shortest_distance_across_A": 2.17, "contact_potential_eV": -1.35}, "standard_errors": {}, "definitions": {"work_of_separation_J_per_m2": "The energy to part the interface into two relaxed slabs, with the film still strained.", "shortest_distance_across_A": "The shortest distance between an atom of the substrate and one of the film.", "contact_potential_eV": "The film's work function less the substrate's, on the bare faces that join."}, "search": ["the learned potential PET-MAD, with D3's dispersion, relaxed 32 placings of 2 pairs of endings, and has a work of separation of 2.11 J/m² for this one", "Co₂MnAl ends, before relaxing and in one cell of its face, in Co₂, MnAl at 1.4 Å, Co₂ at 2.8 Å", "LaTe ends, before relaxing and in one cell of its face, in LaTe, LaTe at 3.2 Å", "the potential has no spin, and was given Ni in place of Co and Cr in place of Mn", "in the search, magnetic Co₂MnAl kept its bulk's structure throughout"], "other_endings": ["in the same DFT with Co₂MnAl ending in MnAl, Co₂ at 1.4 Å, MnAl at 2.8 Å, which ranks 1.15 J/m² behind: contact potential −0.79 eV and work of separation 1.03 J/m², with a bare work function of 3.81 eV for Co₂MnAl and La–Mn nearest across (its joined cell's furthest atom, of La, moved 0.33 Å)"], "bonding": "shortest distance across 2.17 Å (La–Co, the film's atom first); contacts within 1.17 times their covalent radii and 0.7 Å of both atoms' shortest: La–Co 12.5 per nm² at 2.17–3.03 Å, Te–Co 10.0 per nm² at 2.71–2.72 Å, La–Al 1.3 per nm² at 3.36 Å, La–Mn 1.3 per nm² at 3.61 Å", "magnetism": ["bulk Co₂MnAl is ferromagnetic, with 0.8 µB on Co and 2.9 µB on Mn and 4.1 µB for each formula unit, which came lowest from 10 collinear starts in VASP's r²SCAN before it was relaxed, by 54 meV for each magnetic atom; longer and non-collinear orders weren't tried, and the real crystal's may differ", "in our DFT code's spheres, which differ from VASP's, its magnetic atoms nearest the interface have 0.3 to 1.7 µB on Co, against 1.9 µB on Co at the bare face; inside the slab they have 2.8 µB on Mn and 0.9 µB on Co", "with spins started as in the bulk, the joined cell has 119.3 µB, and its parts 124.4"], "moments_of_the_structures_atoms_bohr_magnetons": [3.65, -0.08, 1.13, 1.13, 2.84, -0.1, 0.88, 0.88, 2.83, -0.1, 0.87, 0.87, 2.83, -0.1, 1.0, 1.0, 3.26, -0.09, 1.69, 1.69, 3.65, -0.08, 1.13, 1.13, 2.84, -0.1, 0.89, 0.88, 2.82, -0.1, 0.87, 0.9, 2.83, -0.1, 1.07, 1.0, 3.08, -0.09, 1.69, 1.47, 3.65, -0.08, 1.13, 1.13, 2.84, -0.1, 0.89, 0.89, 2.82, -0.1, 0.9, 0.89, 2.81, -0.1, 1.07, 1.07, 3.07, -0.12, 1.46, 1.46, 3.65, -0.08, 1.13, 1.13, 2.84, -0.1, 0.88, 0.89, 2.82, -0.1, 0.91, 0.87, 2.83, -0.1, 1.0, 1.08, 3.08, -0.09, 0.29, 1.69, 3.65, -0.08, 1.13, 1.13, 2.84, -0.1, 0.89, 0.89, 2.82, -0.1, 0.89, 0.91, 2.83, -0.1, 1.08, 1.07, 3.07, -0.09, 1.47, 0.29, -0.0, -0.0, -0.0, -0.0, 0.0, -0.0, -0.14, -0.0, -0.0, 0.0, 0.0, -0.0, 0.0, 0.0, 0.01, -0.0, -0.0, 0.0, 0.0, -0.0, 0.0, 0.0, 0.01, -0.0, -0.0, 0.0, 0.0, -0.0, 0.0, -0.0, -0.18, -0.0], "structure": {"cell_A": [[3.992, 7.984, 0.0], [-7.984, 3.992, 0.0], [0.0, 0.0, 38.4]], "symbols": "Mn Al Co Co Mn Al Co Co Mn Al Co Co Mn Al Co Co Mn Al Co Co Mn Al Co Co Mn Al Co Co Mn Al Co Co Mn Al Co Co Mn Al Co Co Mn Al Co Co Mn Al Co Co Mn Al Co Co Mn Al Co Co Mn Al Co Co Mn Al Co Co Mn Al Co Co Mn Al Co Co Mn Al Co Co Mn Al Co Co Mn Al Co Co Mn Al Co Co Mn Al Co Co Mn Al Co Co Mn Al Co Co La Te La Te La Te La Te La Te La Te La Te La Te La Te La Te La Te La Te La Te La Te La Te La Te", "substrate_atoms": 100, "positions_from_the_learned_potential_A": [[-2.0, 5.99, 6.69], [-3.99, 3.99, 6.69], [-2.0, 3.99, 8.1], [-3.99, 5.99, 8.1], [-3.99, 3.99, 9.52], [-2.0, 5.99, 9.52], [-3.99, 5.99, 10.93], [-2.0, 3.99, 10.93], [-2.0, 5.99, 12.34], [-3.99, 3.99, 12.34], [-2.0, 3.99, 13.75], [-3.99, 5.99, 13.75], [-3.99, 3.99, 15.16], [-2.0, 5.99, 15.16], [-3.99, 5.99, 16.57], [-2.0, 3.99, 16.57], [-2.0, 5.99, 17.98], [-3.99, 3.99, 17.98], [-2.0, 3.99, 19.39], [-3.99, 5.99, 19.39], [-2.0, 9.98, 6.69], [-3.99, 7.98, 6.69], [-2.0, 7.98, 8.1], [-3.99, 9.98, 8.1], [-3.99, 7.98, 9.52], [-2.0, 9.98, 9.52], [-3.99, 9.98, 10.93], [-2.0, 7.98, 10.93], [-2.0, 9.98, 12.34], [-3.99, 7.98, 12.34], [-2.0, 7.98, 13.75], [-3.99, 9.98, 13.75], [-3.99, 7.98, 15.16], [-2.0, 9.98, 15.16], [-3.99, 9.98, 16.57], [-2.0, 7.98, 16.57], [-2.0, 9.98, 17.98], [-3.99, 7.98, 17.98], [-2.0, 7.98, 19.39], [-3.99, 9.98, 19.39], [-5.99, 5.99, 6.69], [0.0, 0.0, 6.69], [-5.99, 3.99, 8.1], [0.0, 2.0, 8.1], [0.0, 0.0, 9.52], [-5.99, 5.99, 9.52], [0.0, 2.0, 10.93], [-5.99, 3.99, 10.93], [-5.99, 5.99, 12.34], [0.0, 0.0, 12.34], [-5.99, 3.99, 13.75], [0.0, 2.0, 13.75], [0.0, 0.0, 15.16], [-5.99, 5.99, 15.16], [0.0, 2.0, 16.57], [-5.99, 3.99, 16.57], [-5.99, 5.99, 17.98], [0.0, 0.0, 17.98], [-5.99, 3.99, 19.39], [0.0, 2.0, 19.39], [2.0, 5.99, 6.69], [0.0, 3.99, 6.69], [-5.99, 7.98, 8.1], [0.0, 5.99, 8.1], [0.0, 3.99, 9.52], [2.0, 5.99, 9.52], [0.0, 5.99, 10.93], [-5.99, 7.98, 10.93], [2.0, 5.99, 12.34], [0.0, 3.99, 12.34], [2.0, 3.99, 13.75], [0.0, 5.99, 13.75], [0.0, 3.99, 15.16], [2.0, 5.99, 15.16], [0.0, 5.99, 16.57], [-5.99, 7.98, 16.57], [2.0, 5.99, 17.98], [0.0, 3.99, 17.98], [-5.99, 7.98, 19.39], [0.0, 5.99, 19.39], [-2.0, 2.0, 6.69], [0.0, 7.98, 6.69], [2.0, 7.98, 8.1], [-0.0, 9.98, 8.1], [0.0, 7.98, 9.52], [-2.0, 2.0, 9.52], [-0.0, 9.98, 10.93], [2.0, 7.98, 10.93], [-2.0, 2.0, 12.34], [0.0, 7.98, 12.34], [2.0, 7.98, 13.75], [-0.0, 9.98, 13.75], [0.0, 7.98, 15.16], [-2.0, 2.0, 15.16], [-0.0, 9.98, 16.57], [2.0, 7.98, 16.57], [-2.0, 2.0, 17.98], [0.0, 7.98, 17.98], [2.0, 7.98, 19.39], [-0.0, 9.98, 19.39], [1.01, 7.0, 31.24], [-1.98, 6.0, 31.71], [-1.98, 6.0, 28.34], [1.01, 7.0, 28.14], [1.01, 7.0, 24.97], [-1.98, 6.0, 25.0], [-2.0, 5.98, 21.64], [1.0, 6.95, 21.73], [-0.98, 3.01, 31.24], [-3.98, 2.01, 31.71], [-3.98, 2.01, 28.34], [-0.98, 3.0, 28.14], [-0.97, 3.01, 24.98], [-3.97, 2.01, 25.05], [-0.05, 9.93, 21.78], [-1.05, 2.97, 21.73], [-2.98, 8.99, 31.24], [-5.97, 8.0, 31.71], [-5.97, 7.99, 28.34], [-2.98, 8.99, 28.14], [-2.97, 9.0, 24.98], [-5.96, 8.0, 25.05], [1.95, 3.94, 21.77], [-3.03, 8.96, 21.74], [-4.98, 5.0, 31.24], [-7.97, 4.0, 31.71], [-7.97, 4.0, 28.34], [-4.97, 5.0, 28.14], [-4.98, 5.0, 24.97], [-7.97, 4.0, 24.98], [3.98, 7.97, 21.59], [-4.99, 4.97, 21.73]], "relaxed_positions_A": [[-2.0, 5.99, 6.69], [-3.99, 3.99, 6.69], [-2.0, 3.99, 8.1], [-3.99, 5.99, 8.1], [-3.99, 3.99, 9.52], [-2.0, 5.99, 9.52], [-3.99, 5.99, 10.93], [-2.0, 3.99, 10.93], [-2.0, 5.99, 12.34], [-3.99, 3.99, 12.34], [-2.0, 3.99, 13.75], [-3.99, 5.99, 13.75], [-4.0, 3.99, 15.17], [-2.0, 5.99, 15.17], [-3.99, 6.0, 16.59], [-2.0, 3.99, 16.59], [-2.0, 5.99, 18.11], [-3.96, 4.04, 17.96], [-2.0, 3.85, 19.57], [-4.13, 5.99, 19.57], [-2.0, 9.98, 6.69], [-3.99, 7.98, 6.69], [-2.0, 7.98, 8.1], [-3.99, 9.98, 8.1], [-3.99, 7.98, 9.52], [-2.0, 9.98, 9.52], [-3.99, 9.98, 10.93], [-2.0, 7.98, 10.93], [-2.0, 9.98, 12.34], [-3.99, 7.98, 12.34], [-2.0, 7.98, 13.75], [-3.99, 9.98, 13.75], [-3.99, 7.99, 15.17], [-1.99, 9.98, 15.16], [-3.99, 10.0, 16.59], [-1.99, 7.99, 16.59], [-2.03, 10.03, 17.98], [-3.94, 7.95, 17.96], [-2.0, 8.13, 19.57], [-3.93, 9.78, 19.53], [-5.99, 5.99, 6.69], [0.0, 0.0, 6.69], [-5.99, 3.99, 8.1], [0.0, 2.0, 8.1], [0.0, 0.0, 9.52], [-5.99, 5.99, 9.52], [0.0, 2.0, 10.93], [-5.99, 3.99, 10.93], [-5.99, 5.99, 12.34], [0.0, 0.0, 12.34], [-5.99, 3.99, 13.75], [0.0, 2.0, 13.75], [0.0, 0.0, 15.17], [-5.99, 5.99, 15.16], [-0.01, 1.98, 16.59], [-6.01, 4.0, 16.59], [-6.04, 5.95, 17.98], [0.0, 0.0, 18.16], [-5.79, 4.05, 19.53], [-0.06, 2.19, 19.53], [2.0, 5.99, 6.69], [0.0, 3.99, 6.69], [-5.99, 7.98, 8.1], [0.0, 5.99, 8.1], [0.0, 3.99, 9.52], [2.0, 5.99, 9.52], [0.0, 5.99, 10.93], [-5.99, 7.98, 10.93], [2.0, 5.99, 12.34], [0.0, 3.99, 12.34], [2.0, 3.99, 13.75], [0.0, 5.99, 13.75], [0.0, 3.99, 15.17], [2.0, 5.99, 15.16], [0.0, 5.98, 16.59], [-5.99, 7.98, 16.59], [2.05, 6.03, 17.98], [-0.05, 4.03, 17.96], [-5.99, 7.98, 19.29], [0.14, 5.99, 19.57], [-2.0, 2.0, 6.69], [0.0, 7.98, 6.69], [2.0, 7.98, 8.1], [0.0, 9.98, 8.1], [0.0, 7.98, 9.52], [-2.0, 2.0, 9.52], [0.0, 9.98, 10.93], [2.0, 7.98, 10.93], [-2.0, 2.0, 12.34], [0.0, 7.98, 12.34], [2.0, 7.98, 13.75], [0.0, 9.98, 13.75], [0.01, 7.98, 15.17], [-2.0, 2.0, 15.16], [0.0, 9.98, 16.59], [2.02, 7.98, 16.59], [-1.96, 1.94, 17.98], [-0.03, 7.94, 17.96], [1.8, 7.93, 19.53], [0.0, 9.98, 19.29], [1.0, 6.99, 31.39], [-2.0, 5.99, 31.86], [-2.0, 5.99, 28.49], [1.0, 6.98, 28.29], [1.0, 6.99, 25.17], [-2.0, 5.99, 25.12], [-2.0, 5.99, 21.72], [1.0, 6.99, 21.95], [-1.0, 3.0, 31.39], [-3.99, 2.0, 31.86], [-3.99, 1.99, 28.49], [-1.0, 2.99, 28.29], [-1.0, 2.99, 25.17], [-3.99, 2.0, 25.04], [0.0, 9.98, 21.46], [-1.0, 3.0, 21.95], [-3.0, 8.98, 31.39], [-5.99, 7.98, 31.86], [-5.99, 7.98, 28.49], [-2.99, 8.98, 28.29], [-3.0, 8.98, 25.17], [-5.99, 7.98, 25.04], [2.0, 3.99, 21.46], [-2.99, 8.98, 21.95], [-4.99, 4.99, 31.39], [-7.98, 3.99, 31.86], [-7.99, 3.99, 28.49], [-4.99, 4.99, 28.29], [-4.99, 4.99, 25.17], [-7.98, 3.99, 25.05], [3.99, 7.98, 21.52], [-4.99, 4.99, 21.95]], "largest_force_eV_per_A": 0.071}, "run_times": ["structure search with the learned potential PET-MAD and D3 (132 atoms): 113 s on 16 vCPUs (Intel Xeon).", "r²SCAN+rVV10 relaxation of a slab in our DFT code, 5 runs (32 to 132 atoms): 56 to 3,049 s each on 16 vCPUs (AMD EPYC, Intel Xeon).", "r²SCAN+rVV10 single point of a slab in our DFT code, 2 runs (132 atoms): 426 to 485 s each on 60 vCPUs (AMD EPYC, Intel Xeon).", "r²SCAN+rVV10 single point of a slab in our DFT code, 3 runs (32 to 100 atoms): 37 to 479 s each on 16 vCPUs (Intel Xeon)."]}